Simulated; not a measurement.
{"formula": "SrLa2Se3", "space_group": "Immm", "property": "orbital make-up of the electronic states", "method": {"name": "r²SCAN+rVV10, with Löwdin's projections of the states", "program": "our DFT code", "known_error": "In our tests on 61 crystals, our DFT code and VASP agreed within 0.05 eV on a centre and 1 point on a share nine times in ten, but another choice of orbitals often changes a share by 10 to 60% of itself, and typically moves a centre by 0.1 eV, or by 0.3 for an early metal's d and 0.7 for a metal's p."}, "notes": ["Our DFT code projects the states on free atoms' orbitals, made orthogonal by Löwdin's method, and our own script averages over energy, so counts and shares are approximate.", "A shell's centre is the mean energy of the middle 80% of its filled states, over all its element's atoms, and its marks are the means around their 10% and 90% points. Its count includes its share of the bonds, so a formally empty shell has one too.", "Energies are from the Fermi level, and states are counted down to −12 eV, or −17 for La 5d and Se 4p. A shell may have gaps between its marks, so its centre is a mean and needn't be a level. Weight in a distant band can pull a mark far out, and the centre too.", "Densities of states are of both spins, and are converged to about 5%, except beside narrow peaks and in dips. Those at the Fermi level are averaged over about 0.1 eV, so beside a steep edge they take in its tail.", "The rest of the states lies in shells that aren't named, such as most elements' outer s, or in no orbital, as between the atoms. Most metals' empty p shells aren't projected on, so their neighbours' counts and shares take in part of that weight.", "The empty d shell of Sr is projected on for the shares, and not for the counts.", "The d shells of Sr and La are wide enough to take in part of the neighbours' states, so their weight in the filled states and at the Fermi level can be too high.", "The f shell of La is empty in the free atom, so its count is mixed in from other states, and its weight in the filled states and at the Fermi level depends much on the projection.", "These states are calculated without spin–orbit coupling, which would split Se 4p."], "caution": "The crystal's structure or ground state is in some doubt; see the notes after the results.", "values": {"filled_shells": {"La 5d": {"electrons_per_atom": 2.2, "centre_eV": null, "lower_mark_eV": null, "upper_mark_eV": -0.2}, "La 4f": {"electrons_per_atom": 0.2, "centre_eV": -2.59, "lower_mark_eV": -4.6, "upper_mark_eV": -0.1}, "Se 4p": {"electrons_per_atom": 4.7, "centre_eV": -4.33, "lower_mark_eV": -5.2, "upper_mark_eV": -3.7}}, "states_at_the_fermi_level_per_eV_per_atom": 0.44, "mean_states_per_eV_per_atom_in_ranges_from_the_fermi_level": {"−1.5 to 0 eV": 0.22, "−0.3 to 0 eV": 0.41, "0 to 0.3 eV": 0.51, "0 to 1.5 eV": 1.67}, "shares_at_the_fermi_level_percent": {"La 5d": 65, "La 4f": 13, "Sr 4d": 10, "Se 4p": 6, "the rest": 5}, "states_at_the_fermi_level_per_eV_per_atom_of_its_element": {"Sr 4d": 0.27, "La 5d": 0.87, "La 4f": 0.18, "Se 4p": 0.056}}, "structure": {"cell": {"a": 4.301, "b": 6.117, "c": 13.062}, "sites": [["Sr", "2a", 0, 0, 0], ["La", "4i", 0, 0, 0.3344], ["Se", "2d", 0.5, 0, 0.5], ["Se", "4j", 0.5, 0, 0.167]], "relaxed_in": "r²SCAN+rVV10", "starting_structure": "a calculated one from the Alexandria database"}, "ground_state": {"method": "r²SCAN+rVV10", "program": "our DFT code", "energy_above_hull_meV_per_atom": 38, "magnetic_order": "none"}, "notes_on_the_results": {"notes": ["Part of La 5d lies far down, among the s bands, which pull its lower mark down to −9.6 eV, and can pull its centre too, which comes out at −3.32 eV, so neither is given as a value.", "Within 1.5 eV of the Fermi level the density of states, per eV and atom and averaged over about 0.1 eV, is highest (8.09) at the upper end of that range. Unaveraged, it is under 0.002, as in a gap or a very light band, from about −3.18 to −1.43 eV.", "The remaining notes are on the crystal's structure and ground state.", "Another structure of this formula, one from OQMD in space group P-3m1, lies 20 meV per atom below the crystal."]}, "run_times": {"this_property": ["Our DFT code, r²SCAN+rVV10 single point with density of states, 2 runs (6 atoms, 9×9×9 k-mesh, 16×16×16 k-mesh for the density of states): 22 to 29 s each on 16 vCPUs (AMD EPYC).", "Of these, the runs added for the analysis of the shells (methods run: r²SCAN+rVV10) used 7.7 vCPU-minutes.", "Of these, the runs added for the analysis of the Fermi level (methods run: r²SCAN+rVV10) used 5.9 vCPU-minutes.", "A calculation may also rest on runs that weren't added for it."]}}